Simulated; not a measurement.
{"formula": "Tl2CuNiCl6", "space_group": "I4/mmm", "property": "orbital make-up of the electronic states", "method": {"name": "r²SCAN+U (U = 3 eV on Cu and 2.4 eV on Ni), with Löwdin's projections of the states", "program": "our DFT code", "known_error": "In our tests on eleven compounds of Cr to Ni, VASP's U, which acts on other orbitals than our DFT code's, gave the d states 1 to 9 points more of the valence edge, in one made the lowest empty state another band's, and moved the d states' centre up by up to 0.4 eV and the anion's p down by up to 0.6 in the five where those were compared, while another choice of orbitals often changes a share by 10 to 60% of itself."}, "notes": ["Our DFT code projects the states on free atoms' orbitals, made orthogonal by Löwdin's method, and our own script averages over energy, so counts and shares are approximate.", "A shell's centre is the mean energy of the middle 80% of its filled states, over all its element's atoms, and its marks are the means around their 10% and 90% points. Its count includes its share of the bonds, so a formally empty shell has one too.", "Energies are from the valence-band top, and states are counted down to −12 eV, or −17 for Tl 6s, Tl 6p and Cl 3p. A shell may have gaps between its marks, so its centre is a mean and needn't be a level. Weight in a distant band can pull a mark far out, and the centre too.", "The U lowers the filled states of the shell that it acts on and raises the empty ones, so these figures depend on its size.", "The shares of the highest filled and the lowest empty state are means over any states that are degenerate with them. Those within 0.3 eV can differ, since a flatter band nearby can outweigh that state.", "The rest of the states lies in shells that aren't named, such as most elements' outer s, or in no orbital, as between the atoms. Most metals' empty p shells aren't projected on, so their neighbours' counts and shares take in part of that weight.", "These states are calculated without spin–orbit coupling, which would split Tl 6p.", "The remaining notes are on the crystal's structure and ground state.", "In our tests on five chlorides and bromides, the gap in r²SCAN with a U was up to 1.5 eV too narrow.", "r²SCAN+U can choose the wrong magnetic order, or give one to a crystal that really has none.", "Where Cu is beyond divalent, the gap and the moments can be false: r²SCAN with a U gave both to LaCuO₃, whose films are paramagnetic metals (Wang et al., arXiv:2504.07369, 2025)."], "caution": "The crystal's structure or ground state is in some doubt; see the notes after the results.", "values": {"filled_shells": {"Tl 6s": {"electrons_per_atom": 2.0, "centre_eV": -2.72, "lower_mark_eV": -4.5, "upper_mark_eV": -0.5}, "Tl 6p": {"electrons_per_atom": 0.7, "centre_eV": null, "lower_mark_eV": null, "upper_mark_eV": -1.1}, "Cu 3d": {"electrons_per_atom": 9.4, "centre_eV": -3.43, "lower_mark_eV": -4.9, "upper_mark_eV": -1.6}, "Ni 3d": {"electrons_per_atom": 8.3, "centre_eV": -3.55, "lower_mark_eV": -5.4, "upper_mark_eV": -1.6}, "Cl 3p": {"electrons_per_atom": 5.5, "centre_eV": -1.91, "lower_mark_eV": -4.4, "upper_mark_eV": -0.6}}, "shares_within_0.3_eV_of_the_valence_band_top_percent": {"Cl 3p": 73, "Tl 6s": 16, "Ni 3d": 5, "Cu 3d": 4, "the rest": 2}, "shares_within_0.3_eV_of_the_conduction_band_bottom_percent": {"Cu 3d": 48, "Cl 3p": 45, "Ni 3d": 2, "the rest": 4}, "shares_of_the_highest_filled_state_percent": {"Cl 3p": 68, "Cu 3d": 14, "Ni 3d": 11, "the rest": 7}, "shares_of_the_lowest_empty_state_percent": {"Cu 3d": 54, "Cl 3p": 42, "the rest": 4}, "other_spins_edge_below_the_valence_band_top_eV": 0.2, "other_spins_edge_above_the_conduction_band_bottom_eV": 1.23, "top_and_bottom_have_opposite_spins": false}, "structure": {"cell": {"a": 6.749, "c": 10.252}, "sites": [["Tl", "4d", 0, 0.5, 0.25], ["Cu", "2a", 0, 0, 0], ["Ni", "2b", 0, 0, 0.5], ["Cl", "4e", 0, 0, 0.2751], ["Cl", "8h", 0.2414, 0.2414, 0]], "relaxed_in": "r²SCAN+U (U = 3 eV on Cu and 2.4 eV on Ni)", "starting_structure": "a calculated one from the Alexandria database"}, "ground_state": {"method": "r²SCAN+U", "program": "our DFT code", "energy_above_hull_meV_per_atom": 39, "magnetic_order": "ferrimagnetic"}, "notes_on_the_results": {"notes": ["Part of Tl 6p lies far down, among the s bands, which pull its lower mark down to −14.6 eV, and can pull its centre too, which comes out at −4.91 eV, so neither is given as a value.", "The remaining notes are on the crystal's structure and ground state.", "The electrons with a U may settle in several states, and this is the lowest that a search found in this cell."]}, "run_times": {"this_property": ["Our DFT code, r²SCAN+U single point with density of states (10 atoms, 6×6×6 k-mesh, 11×11×11 k-mesh for the density of states, spin-polarised): 27 s on 16 vCPUs (Intel Xeon)."]}}